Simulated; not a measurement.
{"formula": "Sc2Sb", "space_group": "I4/mmm", "property": "magnetic moments under pressure", "method": {"name": "r²SCAN, from cells of slightly less and more volume with the shape and atoms relaxed, at 0 K", "program": "dft", "known_error": "In our tests of r²SCAN on three strongly magnetic metals, the net moment's fall with pressure was within 12% of the measured one in two of them, but three times too small in YFe₂, and in 29 crystals whose d ln m/d ln V was 1 or more, another meta-GGA found no magnetic order in half, and typically differed by a factor of two in the rest."}, "notes": ["The values leave out spin–orbit coupling.", "The remaining notes are on the crystal's structure and ground state.", "r²SCAN can give a metal moments that are too large, or that the real one lacks, and can choose the wrong order."], "caution": "The crystal's structure or ground state is in some doubt; see the notes after the results.", "structure": {"cell": {"a": 4.232, "c": 15.702}, "sites": [["Sc", "4c", 0, 0.5, 0], ["Sc", "4e", 0, 0, 0.1744], ["Sb", "4e", 0, 0, 0.3615]], "relaxed_in": "r²SCAN", "starting_structure": "a calculated one from the Alexandria database"}, "values": {"log_moment_slope_with_log_volume": 4.17, "hydrostatic_bulk_modulus_GPa": 67.5}, "ground_state": {"method": "r²SCAN", "program": "dft", "energy_above_hull_meV_per_atom": 33, "magnetic_order": "ferromagnetic"}, "notes_on_the_results": {"notes": ["With 2% less and more volume (steps of 0.02 in ln V), and the shape and atoms relaxed, in the same magnetic order, the pressure changes by +1.40 and −1.30 GPa, which is a bulk modulus of 67.5 GPa. Each 1% of volume changes a by 0.44% and c by 0.12%.", "The integral of the spin density's size, which is 0.50 μB per atom, changes by −9.49% when squeezed and by +7.19% when stretched, so d ln m/d ln V is 4.17. The net moment changes by −0.129 and +0.096 μB per formula unit.", "The remaining notes are on the crystal's structure and ground state.", "The crystal lies 33 meV per atom above another structure of this formula, a measured one (COD 8100587) in space group P4/nmm."]}, "run_times": {"this_property": ["r²SCAN relaxation in a fixed cell, 7 runs (6 atoms, 800 k-points, spin-polarised): from 16 s (1 step) to 39 s (4 steps) on 16 vCPUs (Intel Xeon), summing to 2.9 min."]}}